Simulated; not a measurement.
{"formula": "Na3AlAs2", "space_group": "Ibam", "property": "orbital make-up of the electronic states", "method": {"name": "r²SCAN, with Löwdin's projections of the states", "program": "our DFT code", "known_error": "In our tests on 61 crystals, our DFT code and VASP agreed within 0.05 eV on a centre and 1 point on a share nine times in ten, but another choice of orbitals often changes a share by 10 to 60% of itself, and typically moves a centre by 0.1 eV, or by 0.3 for an early metal's d and 0.7 for a metal's p."}, "notes": ["Our DFT code projects the states on free atoms' orbitals, made orthogonal by Löwdin's method, and our own script averages over energy, so counts and shares are approximate.", "A shell's centre is the mean energy of the middle 80% of its filled states, over all its element's atoms, and its marks are the means around their 10% and 90% points. Its count includes its share of the bonds, so a formally empty shell has one too.", "Energies are from the valence-band top, and states are counted down to −17 eV. A shell may have gaps between its marks, so its centre is a mean and needn't be a level. Weight in a distant band can pull a mark far out, and the centre too.", "The shares of the highest filled and the lowest empty state are means over any states that are degenerate with them. Those within 0.3 eV can differ, since a flatter band nearby can outweigh that state.", "The remaining notes are on the crystal's structure and ground state.", "The gap in r²SCAN is typically 20 to 30% too narrow, by our tests."], "caution": "Some of these results are doubtful; see the notes after them.", "values": {"filled_shells": {"Al 3p": {"electrons_per_atom": 1.9, "centre_eV": null, "lower_mark_eV": null, "upper_mark_eV": -1.3}, "As 4s": {"electrons_per_atom": 1.6, "centre_eV": -9.73, "lower_mark_eV": -10.9, "upper_mark_eV": -5.6}, "As 4p": {"electrons_per_atom": 4.4, "centre_eV": -1.56, "lower_mark_eV": -4.0, "upper_mark_eV": -0.3}}, "shares_within_0.3_eV_of_the_valence_band_top_percent": {"As 4p": 94, "Al 3p": 1, "the rest": 5}, "shares_within_0.3_eV_of_the_conduction_band_bottom_percent": {"As 4s": 16, "Al 3p": 9, "As 4p": 6, "the rest": 69}, "shares_of_the_highest_filled_state_percent": {"As 4p": 97, "Al 3p": 1, "the rest": 2}, "shares_of_the_lowest_empty_state_percent": {"As 4s": 37, "As 4p": 1, "the rest": 62}}, "structure": {"cell": {"a": 6.903, "b": 13.597, "c": 6.158}, "sites": [["Na", "4a", 0, 0, 0.25], ["Na", "8j", 0.1899, 0.3114, 0], ["Al", "4b", 0.5, 0, 0.25], ["As", "8j", 0.2018, 0.6037, 0]], "relaxed_in": "r²SCAN", "starting_structure": "a calculated one from the Materials Project"}, "ground_state": {"method": "r²SCAN", "program": "our DFT code", "energy_above_hull_meV_per_atom": 0, "magnetic_order": "none"}, "notes_on_the_results": {"notes": ["Part of Al 3p lies far down, among the s bands, which pull its lower mark down to −10.0 eV, and can pull its centre too, which comes out at −4.64 eV, so neither is given as a value.", "The rest of the states lies in shells that aren't named, such as most elements' outer s, or in no orbital, as between the atoms. At the conduction-band bottom it is so large that the named shells are a poor description. Most metals' empty p shells aren't projected on, so their neighbours' counts and shares take in part of that weight."]}, "run_times": {"this_property": ["Our DFT code, r²SCAN single point with density of states (12 atoms, 5×5×5 k-mesh, 10×10×10 k-mesh for the density of states): 16 s on 16 vCPUs (AMD EPYC)."]}}